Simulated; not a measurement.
{"formula": "Li3FeV(PO4)2F2", "space_group": "P-1", "property": "magnetic ground state among collinear orders", "method": {"name": "r²SCAN+U (U = 2.5 eV on Fe and 1 eV on V)", "program": "dft", "known_error": "On oxides and halides with a U in our tests, it told rightly whether a magnet has a net moment or is an antiferromagnet in 158 of 184, missed measured ordered moments by 0.3 μB on average, and gave an order to 10 of 11 that really have none. Its competing phases and elements may have used any of our builds. Put on one zero, their energies agreed within 0.13 meV per atom in nine of ten, but about one magnetic run in fifty ended in another state."}, "notes": ["The moments are spins alone, and a site's is that within a sphere whose radius is about 0.4 of its atom's shortest bond.", "In our tests on oxides, the gap in r²SCAN with a U missed measured ones by 0.5 eV on average, and was about as often too wide as too narrow."], "caution": "Some of these results are doubtful; see the notes after them.", "structure": {"cell": {"a": 5.155, "b": 5.331, "c": 7.291, "alpha": 107.17, "beta": 107.48, "gamma": 97.31}, "sites": [["Li", "1a", 0, 0, 0], ["Li", "2i", 0.2492, 0.4097, 0.3498], ["Fe", "1d", 0.5, 0, 0], ["V", "1f", 0.5, 0, 0.5], ["P", "2i", 0.1633, 0.3633, 0.7415], ["O", "2i", 0.1372, 0.7576, 0.4234], ["O", "2i", 0.1663, 0.6622, 0.8382], ["O", "2i", 0.2237, 0.2215, 0.8963], ["O", "2i", 0.3721, 0.3359, 0.6228], ["F", "2i", 0.3456, 0.0842, 0.2431]], "relaxed_in": "r²SCAN+U (U = 2.5 eV on Fe and 1 eV on V)", "starting_structure": "a calculated one from the Materials Project"}, "values": {"magnetic_order": "antiferromagnetic", "kind_of_order_is_decided_in_this_method": true, "net_moment_μB_per_formula_unit": 0.0, "site_moments_μB": {"Fe": [3.48, -3.48], "V": [1.55, -1.55]}, "list_of_orders": [{"order": "the ground state's order (spins opposed in all of the Fe–V pairs at 3.65 Å, none of the Fe–Fe pairs at 5.16 Å and all at 5.33 Å)", "energy_meV_per_magnetic_atom": -4.2}, {"order": "spins opposed in all of the Fe–V pairs at 3.65 Å, all of the Fe–Fe pairs at 5.16 Å and none at 5.33 Å", "energy_meV_per_magnetic_atom": -2.6}, {"order": "spins opposed in none of the Fe–V pairs at 3.65 Å, all of the Fe–Fe pairs at 5.16 Å and all at 5.33 Å", "energy_meV_per_magnetic_atom": -1.8}, {"order": "Fe opposed to V (spins opposed in all of the Fe–V pairs at 3.65 Å, none of the Fe–Fe pairs at 5.16 Å and none at 5.33 Å)", "energy_meV_per_magnetic_atom": -1.6}, {"order": "parallel spins", "energy_meV_per_magnetic_atom": 0}]}, "ground_state": {"method": "r²SCAN+U", "program": "dft", "energy_above_hull_meV_per_atom": 29}, "notes_on_the_results": {"notes": ["By their coarse meshes of k-points, the list's energies can be several meV off.", "The crystal's relaxation began in space group P1 with 17 atoms in the primitive cell, and ended within 0.03 Å of the higher symmetry of space group P-1.", "Spins are opposed in all of the Fe–V pairs at 3.65 Å and in none of the Fe–Fe pairs at 5.16 Å. The spins form alternating (0 1 −2) layers, 3.3 Å apart.", "This is the lowest state found from 13 collinear starts. The list's distances and energies, per Fe or V atom, are from rougher runs with fewer k-points, on the structure relaxed from parallel spins. With the two compared states relaxed and with the full k-points, this state lies 4.3 meV per Fe or V atom below parallel spins. The list leaves out further states, from −1.7 up.", "The electrons with a U may settle in several states, and this is the lowest that a search found in this cell."]}}